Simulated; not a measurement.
{"formula": "Zr2VPd", "space_group": "P4/mmm", "property": "relaxed structure and formation energy", "method": {"name": "r²SCAN", "program": "dft", "known_error": "On magnetic metals in our tests, it missed measured formation enthalpies by 0.08 eV per atom and volumes by 2% on average. Its competing phases and elements may have used any of our builds. Put on one zero, their energies agreed within 0.13 meV per atom in nine of ten, but about one magnetic run in fifty ended in another state."}, "notes": ["A learned potential took the relaxation's first steps, and DFT finished it. No distortion of lower symmetry was looked for, except any that an order of spins or orbitals brings, so the crystal may be unstable against one.", "The hull is built from a list of measured and predicted phases of these elements, in the same method. Most of those were relaxed by a learned potential and then loosely by DFT, which in a few left the potential's cell as it was.", "In our tests the cohesive energies of 22 transition metals missed by 0.4 eV per atom on average, and a compound carries its elements' errors in proportion.", "The states at the Fermi level are averaged over about 0.1 eV.", "The formation energy is relative to ω-Zr (lower in r²SCAN than its usual form), bcc V and fcc Pd (ferromagnetic in r²SCAN, unlike the real metal; the moments lower that metal by about 10 meV per Pd atom).", "Our list of phases has no other structure of this formula, so none was compared.", "r²SCAN can give a metal moments that are too large, or that the real one lacks, and can choose the wrong order."], "structure": {"cell": {"a": 3.347, "c": 6.627}, "sites": [["Zr", "2g", 0, 0, 0.2463], ["V", "1c", 0.5, 0.5, 0], ["Pd", "1d", 0.5, 0.5, 0.5]], "relaxed_in": "r²SCAN", "before_relaxation": {"source": "a calculated one from the Alexandria database", "space_group": "P4/mmm", "cell": {"a": 3.294, "c": 6.788}, "sites": [["Zr", "2g", 0, 0, 0.2409], ["V", "1c", 0.5, 0.5, 0], ["Pd", "1d", 0.5, 0.5, 0.5]]}}, "values": {"formation_energy_eV_per_atom": -0.35, "energy_above_hull_meV_per_atom": 17, "cohesive_energy_eV_per_atom": 5.39, "band_gap_eV": 0.0, "states_at_fermi_level_per_eV_per_atom": 0.79, "unenhanced_sommerfeld_coefficient_mJ_per_K2_per_mol_of_atoms": 1.86, "density_g_per_cm3": 7.6, "volume_Å3_per_atom": 18.56, "magnetic_order": "antiferromagnetic", "kind_of_order_is_decided_in_this_method": true, "net_moment_μB_per_formula_unit": 0.0, "dimensions_of_bonding": 3, "is_polar": false, "nearest_neighbours_Å": {"Zr–V": 2.88, "Zr–Pd": 2.9}, "neighbours": {"Zr": "4 V at 2.88 Å, 4 Pd at 2.90 Å and 6 Zr (1 at 3.26, 4 at 3.35 and 1 at 3.36 Å)", "V": "8 Zr at 2.88 Å, 2 Pd at 3.31 Å and 4 V at 3.35 Å", "Pd": "8 Zr at 2.90 Å, 2 V at 3.31 Å and 4 Pd at 3.35 Å"}, "lowest_mixture_of_other_formulas": [{"formula": "Zr2Pd", "space_group": "I4/mmm", "share_of_atoms": 0.75, "formation_energy_eV_per_atom": -0.49, "structure_is_from": "the Materials Project"}, {"formula": "V", "share_of_atoms": 0.25}], "energy_above_that_mixture_meV_per_atom": 17}, "run_times": {"relaxation_and_ground_state": ["The learned potential PET-OMat, first guess at the structure, which DFT may not use (4 atoms): 9 s on 4 vCPUs (AMD EPYC).", "r²SCAN single point, 10 runs: from 8 s (4 atoms, 432 k-points, light settings) to 30 s (8 atoms, 256 k-points, spin-polarised, light settings) on 4 vCPUs (Intel Xeon), summing to 2.9 min.", "r²SCAN single point (8 atoms, 1,452 k-points, spin-polarised): 21 s on 16 vCPUs (Intel Xeon).", "r²SCAN relaxation (4 atoms, 512 k-points, spin-polarised, 6 steps): 25 s on 4 vCPUs (Intel Xeon).", "r²SCAN relaxation, 3 runs (spin-polarised): from 22 s (8 atoms, 256 k-points, 4 steps) to 29 s (4 atoms, 2,904 k-points, 5 steps) on 16 vCPUs (Intel Xeon), summing to 76 s.", "r²SCAN single point with band energies (8 atoms, 1,452 k-points, bands at 162 k-points, spin-polarised): 36 s on 16 vCPUs (Intel Xeon).", "Together these used 49 vCPU-minutes."]}}